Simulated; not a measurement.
{"formula": "CaCrO(PO4)", "space_group": "C2/c", "property": "lattice thermal conductivity", "of": {"temperature_K": 600}, "method": {"name": "the phonons' Boltzmann equation with three-phonon, four-phonon and isotope scattering but none by spins, and wave-like tunnelling between branches, on forces from r²SCAN+U", "program": "The DFT code, phono3py 4.13 and FourPhonon 1.3, with our own scripts for the force constants", "known_error": "In our test of r²SCAN near 300 K on 7 crystals with such strongly damped phonons, it was typically a factor of 1.4 from the measured value, and mostly too low. None of those was a metal or a magnet, or held hydrogen."}, "notes": ["The crystal is taken as perfectly ordered, and any mixing of its elements on one kind of site, as in a solid solution, would usually lower the conductivity, and greatly if their masses differ widely.", "The conductivity is a mean over directions, for the perfect lattice as it is at 0 K, whether or not that survives to this temperature.", "The force constants were fitted to the forces in 46 randomly displaced supercells, with Born charges found by perturbation theory with PBEsol+U, on the crystal as relaxed in that, with a U of 2.8 eV on Cr.", "The forces are those of the antiferromagnetic state that was calculated, at 0 K. Heat that the spins carry is left out, and so is their scattering of phonons. That scattering would lower the lattice's part, above all where the spins are disordered. In our test at 300 K, MnF₂, MnO and MnTe, and NiO and Fe₂O₃ with a U, came out at 0.7 to 1.4 times their measured conductivities, but Cr₂O₃ at 3.4 times.", "The strongest bonds set the cubic forces' share, which says little of a loosely held atom.", "The carriers' medians are weighted by the heat that each mode carries, and that of the free path needn't be the product of the other two. These medians follow whichever modes still carry the heat, so more scattering can raise them.", "Branches are counted from the lowest at each wavevector.", "The phonons' mesh has 490 wavevectors, and a listed mode's share of the heat is that of all its equivalent wavevectors together. The modes nearest Γ also stand for the longer waves that the mesh misses, so their shares, and those of the lowest frequencies, depend on the mesh. The four-phonon rates are sampled at random, so the lifetime and share of a mode that is scattered mostly that way can be far off.", "Tunnelling between branches is in the conductivity, and is left out of the shares of the heat and of the medians.", "An element's sites are numbered in the order in which the structure lists them.", "The heat capacity and the diffusivity too are the vibrations' alone.", "Wavevectors q are in the reciprocal axes of the conventional cell.", "The remaining notes are on the crystal's structure and ground state.", "In our tests on oxides, the gap in r²SCAN with a U missed measured ones by 0.5 eV on average, and was about as often too wide as too narrow.", "r²SCAN+U can choose the wrong magnetic order, or give one to a crystal that really has none."], "caution": "Some of these results are doubtful; see the notes after them.", "values": {"conductivity_W_per_m_K": 2.2, "conductivity_by_axis_W_per_m_K": {"a": 2.1, "b": 2.3, "c": 2.2}, "principal_conductivities_W_per_m_K": [2.0, 2.3, 2.4], "isotopically_pure_conductivity_W_per_m_K": 2.2, "conductivity_in_100_nm_grains_W_per_m_K": 2.1, "conductivity_by_axis_within_one_100_nm_grain_W_per_m_K": {"a": 1.9, "b": 2.2, "c": 2.1}, "frequency_below_which_heat_is_carried_in_100_nm_grains_cm-1": {"50%": 150, "90%": 718}, "percent_of_heat_by_the_lowest_three_branches_in_100_nm_grains": 36, "lattice_thermal_diffusivity_mm2_per_s": 0.69, "isochoric_heat_capacity_MJ_per_m3_K": 3.25, "heat_carriers": {"median_free_path_nm": 2.2, "median_speed_km_per_s": 3.4, "median_lifetime_ps": 0.6, "percent_of_heat_capacity_that_carries_half_the_heat": 2.2}, "frequency_below_which_heat_is_carried_cm-1": {"50%": 138, "90%": 714}, "percent_of_heat_by_frequency_cm-1": {"0 to 100": 38, "100 to 200": 24, "200 to 300": 11, "300 to 400": 7, "400 to 500": 2, "500 to 600": 3, "600 to 700": 3, "700 to 800": 9, "over 800": 2}, "percent_of_heat_by_branch": {"1": 13, "2": 17, "3": 12, "4": 6, "5": 7, "6": 3, "7 to 48": 43}, "modes_that_carry_the_most_heat": [{"branch": 2, "at": "q = (0, 0, 1/7)", "equivalent_wavevectors": 2, "frequency_cm-1": 34, "speed_km_per_s": 5.4, "lifetime_ps": 12, "percent_of_heat": 3.9}, {"branch": 3, "at": "q = (0, 1/5, 0)", "equivalent_wavevectors": 2, "frequency_cm-1": 70, "speed_km_per_s": 9.0, "lifetime_ps": 3.2, "percent_of_heat": 3.1}, {"branch": 1, "at": "q = (1/7, 0, 0)", "equivalent_wavevectors": 2, "frequency_cm-1": 28, "speed_km_per_s": 3.5, "lifetime_ps": 18, "percent_of_heat": 2.5}, {"branch": 2, "at": "q = (1/7, 0, 0)", "equivalent_wavevectors": 2, "frequency_cm-1": 34, "speed_km_per_s": 4.4, "lifetime_ps": 11, "percent_of_heat": 2.5}, {"branch": 3, "at": "q = (1/7, 0, −1/7)", "equivalent_wavevectors": 2, "frequency_cm-1": 57, "speed_km_per_s": 6.5, "lifetime_ps": 2.8, "percent_of_heat": 1.3}, {"branch": 2, "at": "q = (1/7, 0, −1/7)", "equivalent_wavevectors": 2, "frequency_cm-1": 43, "speed_km_per_s": 5.5, "lifetime_ps": 3.7, "percent_of_heat": 1.3}, {"branch": 1, "at": "q = (0, 0, 1/7)", "equivalent_wavevectors": 2, "frequency_cm-1": 26, "speed_km_per_s": 4.3, "lifetime_ps": 6.2, "percent_of_heat": 1.2}, {"branch": 2, "at": "q = (1/7, 1/5, 0)", "equivalent_wavevectors": 4, "frequency_cm-1": 56, "speed_km_per_s": 4.9, "lifetime_ps": 2.6, "percent_of_heat": 1.2}], "heat_capacity_weighted_anharmonic_linewidth_percent_of_frequency": 6.1, "cubic_forces_at_classical_thermal_displacements_percent_of_harmonic": 19, "four_phonon_percent_of_heat_carrying_phonons_scattering": 26, "tunnelling_percent_of_conductivity": 33}, "structure": {"cell": {"a": 6.556, "b": 8.622, "c": 6.942, "beta": 113.75}, "sites": [["Ca", "4e", 0, 0.3284, 0.25], ["Cr", "4a", 0, 0, 0], ["P", "4e", 0, 0.6813, 0.25], ["O", "4e", 0, 0.0785, 0.25], ["O", "8f", 0.1035, 0.2164, 0.6292], ["O", "8f", 0.1741, 0.4265, 0.9106]], "relaxed_in": "r²SCAN+U (U = 1 eV on Cr)", "starting_structure": "a calculated one from the Alexandria database"}, "ground_state": {"method": "r²SCAN+U", "program": "dft", "energy_above_hull_meV_per_atom": 65, "magnetic_order": "antiferromagnetic"}, "notes_on_the_results": {"notes": ["The direction of the lowest principal value lies 23° from a.", "The conductivity would be 31% higher without four-phonon scattering, and unchanged in the relaxation-time approximation.", "Our own correction for the longest sound waves, which phono3py's mesh samples poorly, gives 7% of the conductivity.", "The grains' walls are taken to scatter every phonon. The conductivity in grains includes 0.73 W/(m K) of tunnelling, which was calculated again with the walls' scattering added to the modes' widths. The values by axis within one grain include tunnelling.", "Tunnelling isn't calculated again for the mean values without four-phonon scattering and with one isotope of each element, but is held at 0.73 W/(m K).", "By the fitted force constants, the lowest optical mode at Γ is 74 cm⁻¹, with 79% of its kinetic energy on Ca and 19% on O (13% on O3); and the lowest mode of the waves that double the cell, at q = (1/2, 1/2, 0), is 71 cm⁻¹, moving the atoms mostly along c, with 75% of its kinetic energy on Ca and 13% on O. A mode can be low because its atoms are heavy, so these shares needn't show which atom is held most loosely.", "At 600 K its phonons are strongly damped. Heat then also shifts their frequencies, which is left out, and can change the value by a third or more.", "A separate calculation of its harmonic spectrum, by frozen waves, found no imaginary mode at its own wavevectors."]}, "run_times": {"this_property": ["Drawing of randomly displaced supercells: 3 s on 4 vCPUs (AMD EPYC).", "r²SCAN+U single point, 50 runs (spin-polarised): from 22 s (96 atoms, 4 k-points) to 2.3 min (160 atoms, 4 k-points) on 16 vCPUs, summing to 52 min.", "PBEsol+U single point (32 atoms, 24 k-points, spin-polarised): 12 s on 4 vCPUs (AMD EPYC).", "PBEsol+U single point (32 atoms, 120 k-points, spin-polarised): 35 s on 16 vCPUs (Intel Xeon).", "PBEsol+U relaxation (32 atoms, 24 k-points, spin-polarised, 5 steps): 16 s on 16 vCPUs (Intel Xeon).", "PBEsol+U single point with band energies, 2 runs (32 atoms, 120 k-points, spin-polarised): 41 s (bands at 17 k-points) and 80 s (bands at 77 k-points) on 16 vCPUs (Intel Xeon).", "PBEsol+U DFPT permittivity and Born charges with their ground state (32 atoms, 48 k-points, further k-points of its own for the field's response, spin-polarised): 3.4 min on 16 vCPUs (Intel Xeon).", "phono3py and FourPhonon, phonon Boltzmann transport with three-phonon scattering and randomly sampled four-phonon processes, after a fit of force constants to given forces (16 atoms, 490 three-phonon q-points): 6.8 min on 16 vCPUs (AMD EPYC).", "Together these used 17 vCPU-hours."]}}